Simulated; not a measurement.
{"formula": "Sc12Fe6In", "space_group": "Im-3", "property": "plasma frequency and Fermi velocity", "method": {"name": "r²SCAN", "program": "The DFT code and BoltzTraP2 26.3.1", "known_error": "In our tests on 28 metals, its plasma frequencies missed the measured ones by 13% in the median and were mostly too high, most of all in the magnets Fe and FeSn, at 1.7 and 2.6 times the measured."}, "notes": ["BoltzTraP2 interpolated the bands from 83 irreducible k-points. The sums over the Fermi surface are at 300 K, without spin–orbit coupling. The plasma frequency is Drude's, unscreened. All electrons are taken to have one mean free path λ, which isn't calculated. Correlations that make electrons heavier are left out.", "These are the figures of the magnetic order that is given, and can change much with that order.", "The remaining notes are on the crystal's structure and ground state.", "r²SCAN puts the magnetic metals Cr, Fe and Co too low in energy beside many of their compounds, so one that has been made can seem unstable, most of all where that element is among its competing phases.", "r²SCAN can give a metal moments that are too large, or that the real one lacks, and can choose the wrong order."], "values": {"plasma_frequency_eV": 1.64, "rms_fermi_velocity_1e5_m_per_s": 1.49, "resistivity_times_mean_free_path_1e-16_ohm_m2": 29.7, "spin_polarisation_of_current_percent": 13}, "structure": {"cell": {"a": 9.103}, "sites": [["Sc", "24g", 0, 0.194, 0.2927], ["Fe", "12e", 0.1178, 0, 0.5], ["In", "2a", 0, 0, 0]], "relaxed_in": "r²SCAN", "starting_structure": "a calculated one from the Alexandria database"}, "ground_state": {"method": "r²SCAN", "program": "dft", "energy_above_hull_meV_per_atom": 103, "magnetic_order": "ferromagnetic"}, "notes_on_the_results": {"notes": ["The mean plasma frequency is 1.23 eV for the majority spin and 1.08 eV for the minority spin, which add in squares. In these sums the two spins have 0.37 and 0.54 states per eV and atom, with root-mean-square velocities of 1.76 and 1.28 × 10⁵ m/s. With one relaxation time, the current's spin polarisation is 13%, in favour of the majority spin."]}, "run_times": {"this_property": ["r²SCAN single point with band energies, 5 runs (19 atoms, 256 k-points, spin-polarised): from 45 s (bands at 18 k-points) to 5.3 min (bands at 320 k-points) on 16 vCPUs (Intel Xeon), summing to 12 min.", "BoltzTraP2, band interpolation and Boltzmann transport, 3 runs (19 atoms, 20 bands): from 5 s (18 irreducible k-points) to 7 s (83 irreducible k-points) on 4 vCPUs (AMD EPYC), summing to 18 s.", "Together these used 3.3 vCPU-hours."]}}